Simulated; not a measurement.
{"formula": "Rb3K2US6", "space_group": "C2/m", "property": "relaxed structure and formation energy", "method": {"name": "r²SCAN+rVV10", "program": "dft", "known_error": "On compounds of Pa to Cm in our tests, with or without rVV10, it missed over 50 measured formation enthalpies by 0.07 to 0.08 eV per atom and 147 volumes by 2.2% on average. Its competing phases and elements may have used any of our builds. Put on one zero, their energies agreed within 0.13 meV per atom in nine of ten, but about one magnetic run in fifty ended in another state."}, "notes": ["A learned potential took the relaxation's first steps, and DFT finished it. No distortion of lower symmetry was looked for, except any that an order of spins or orbitals brings, so the crystal may be unstable against one.", "The values with spin–orbit coupling rest on a further run, with no atom moved and the spins started along c. All the others leave it out. With Pa to Cm we haven't tested the coupling's effect on the formation energy against measurement, and it can differ much between functionals and between programs.", "The hull is built from a list of measured and predicted phases of these elements, in the same method. Most of those were relaxed by a learned potential and then loosely by DFT, which in a few left the potential's cell as it was.", "In our tests the cohesive energies of Th to Cm missed by up to 1 eV per atom.", "The states at the Fermi level are averaged over about 0.1 eV.", "A label such as Rb1 counts that element's sites, in the structure's order.", "The formation energy is relative to bcc Rb, bcc K, α-U and orthorhombic S₈.", "Our list of phases has no other structure of this formula, so none was compared.", "Uranium has no stable isotope, so this crystal is radioactive.", "r²SCAN+rVV10 can give a metal moments that are too large, or that the real one lacks, and can choose the wrong order."], "values": {"formation_energy_eV_per_atom": -1.38, "energy_above_hull_meV_per_atom": 72, "cohesive_energy_eV_per_atom": 3.78, "band_gap_eV": 0.0, "states_at_fermi_level_per_eV_per_atom": 0.84, "unenhanced_sommerfeld_coefficient_mJ_per_K2_per_mol_of_atoms": 1.98, "density_g_per_cm3": 3.44, "volume_Å3_per_atom": 30.74, "magnetic_order": "ferromagnetic", "kind_of_order_is_decided_in_this_method": true, "net_moment_μB_per_formula_unit": 1.0, "formation_energy_with_spin_orbit_eV_per_atom": -1.395, "band_gap_with_spin_orbit_eV": 0.0, "states_at_fermi_level_with_spin_orbit_per_eV_per_atom": 0.84, "dimensions_of_bonding": 3, "is_polar": false, "nearest_neighbours_Å": {"U–S": 2.56, "K–S": 3.16, "Rb–S": 3.22}, "neighbours": {"Rb1": "6 S (4 at 3.22 and 2 at 3.72 Å) [RbS₆ octahedron, uneven bonds, angles 69 to 111°]", "Rb2": "6 S (2 at 3.25, 2 at 3.31 and 2 at 3.55 Å) [RbS₆ octahedron, angles 67 to 103°]", "K": "6 S (4 at 3.16 and 2 at 3.19 Å)", "U": "6 S (2 at 2.56 and 4 at 2.57 Å) [US₆ octahedron]", "S1": "1 U at 2.56 Å, 2 K at 3.19 Å and 3 Rb (2 at 3.31 and 1 at 3.72 Å)", "S2": "1 U at 2.57 Å, 2 K at 3.16 Å and 3 Rb (1 at 3.22, 1 at 3.25 and 1 at 3.55 Å)"}, "lowest_mixture_of_other_formulas": [{"formula": "K3US4", "space_group": "P2/c", "share_of_atoms": 0.444, "formation_energy_eV_per_atom": -1.636, "structure_is_from": "Alexandria"}, {"formula": "Rb6US6", "space_group": "R-3", "share_of_atoms": 0.361, "formation_energy_eV_per_atom": -1.462, "structure_is_by_analogy": true}, {"formula": "Rb2S3", "space_group": "Cmc2_1", "share_of_atoms": 0.139, "formation_energy_eV_per_atom": -0.976, "structure_is_from": "the Materials Project"}, {"formula": "Rb2S2", "space_group": "P-62m", "share_of_atoms": 0.056, "formation_energy_eV_per_atom": -1.103, "structure_is_from": "the Materials Project"}], "energy_above_that_mixture_meV_per_atom": 72}, "structure": {"cell": {"a": 7.694, "b": 13.177, "c": 7.706, "beta": 109.23}, "sites": [["Rb", "2a", 0, 0, 0], ["Rb", "4g", 0, 0.3171, 0], ["K", "4h", 0, 0.1647, 0.5], ["U", "2d", 0, 0.5, 0.5], ["S", "4i", 0.3004, 0, 0.7084], ["S", "8j", 0.2049, 0.3616, 0.7006]], "relaxed_in": "r²SCAN+rVV10", "before_relaxation": {"source": "a calculated one from the Alexandria database", "space_group": "C2/m", "cell": {"a": 7.839, "b": 13.445, "c": 7.883, "beta": 109.76}, "sites": [["Rb", "2a", 0, 0, 0], ["Rb", "4g", 0, 0.3247, 0], ["K", "4h", 0, 0.166, 0.5], ["U", "2d", 0, 0.5, 0.5], ["S", "4i", 0.3003, 0, 0.6996], ["S", "8j", 0.2026, 0.3638, 0.701]]}}, "notes_on_the_results": {"notes": ["Its Fermi level lies about 0.1 eV below a gap of about 1.2 eV, with 1 hole between them for every 12 atoms."]}, "run_times": {"relaxation_and_ground_state": ["The learned potential PET-OMat, first guess at the structure, which DFT may not use (12 atoms): 6 s on 4 vCPUs (AMD EPYC).", "r²SCAN+rVV10 single point (12 atoms, 3×3×3 k-mesh, spin-polarised): 35 s on 4 vCPUs (Intel Xeon).", "r²SCAN+rVV10 single point, 18 runs: from 3 s (12 atoms, 5×5×5 k-mesh, light settings) to 3.1 min (48 atoms, 84 k-points, spin-polarised) on 16 vCPUs, summing to 12 min.", "r²SCAN+rVV10 relaxation (12 atoms, 96 k-points, spin-polarised, 6 steps): 75 s on 16 vCPUs (AMD EPYC).", "r²SCAN+rVV10 single point with band energies, 2 runs (12 atoms, 336 k-points, spin-polarised): 42 s (bands at 25 k-points) and 54 s (bands at 185 k-points) on 16 vCPUs (Intel Xeon).", "r²SCAN+rVV10 single point with density of states (12 atoms, 63 k-points, 504-point k-mesh for the density of states, spin-polarised): 34 s on 16 vCPUs (Intel Xeon).", "r²SCAN+rVV10+SOC single point with density of states (12 atoms, 63 k-points, 504-point k-mesh for the density of states): 36 s on 16 vCPUs (AMD EPYC).", "Together these used 4.4 vCPU-hours."]}}